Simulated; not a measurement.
{"formula": "BaMnPdAs2", "space_group": "I-4m2", "property": "plasma frequency and Fermi velocity", "method": {"name": "r²SCAN", "program": "The DFT code and BoltzTraP2 26.3.1", "known_error": "In our tests on 28 metals, its plasma frequencies missed the measured ones by 13% in the median and were mostly too high, most of all in the magnets Fe and FeSn, at 1.7 and 2.6 times the measured."}, "notes": ["BoltzTraP2 interpolated the bands from 364 irreducible k-points. The sums over the Fermi surface are at 300 K, without spin–orbit coupling. The plasma frequency is Drude's, unscreened. All electrons are taken to have one mean free path λ, which isn't calculated. Correlations that make electrons heavier are left out.", "These are the figures of the magnetic order that is given, and can change much with that order.", "The remaining notes are on the crystal's structure and ground state.", "r²SCAN can give a metal moments that are too large, or that the real one lacks, and can choose the wrong order."], "caution": "The crystal's structure or ground state is in some doubt; see the notes after the results.", "structure": {"cell": {"a": 4.244, "c": 12.549}, "sites": [["Ba", "2a", 0, 0, 0], ["Mn", "2c", 0, 0.5, 0.25], ["Pd", "2d", 0, 0.5, 0.75], ["As", "4e", 0, 0, 0.3596]], "relaxed_in": "r²SCAN", "starting_structure": "a calculated one from the Alexandria database"}, "values": {"plasma_frequency_eV": 2.86, "rms_fermi_velocity_1e5_m_per_s": 3.94, "resistivity_times_mean_free_path_1e-16_ohm_m2": 25.3, "lowest_plasma_frequency_eV": 1.01, "highest_plasma_frequency_eV": 3.43, "resistivity_times_mean_free_path_along_best_axis_1e-16_ohm_m2": 17.8, "resistivity_times_mean_free_path_along_worst_axis_1e-16_ohm_m2": 152}, "ground_state": {"method": "r²SCAN", "program": "dft", "energy_above_hull_meV_per_atom": 48, "magnetic_order": "antiferromagnetic"}, "notes_on_the_results": {"notes": ["The plasma frequency is 3.43 eV in the ab plane and 1.01 along c, with a root mean square of 2.86. On their own k-mesh, these sums have 0.46 states per eV and atom at the Fermi level.", "The resistivity times λ is 17.8 × 10⁻¹⁶ Ω m² in the ab plane and 152 along c, with a harmonic mean of 25.3.", "The remaining notes are on the crystal's structure and ground state.", "In its magnetic order, a distortion shifts atoms by up to 0.03 Å, which is averaged out in the structure that is given."]}, "run_times": {"this_property": ["r²SCAN single point with band energies, 7 runs (20 atoms, 288 k-points, spin-polarised): from 70 s (bands at 30 k-points) to 5.8 min (bands at 364 k-points) on 16 vCPUs (AMD EPYC), summing to 27 min.", "BoltzTraP2, band interpolation and Boltzmann transport, 4 runs (20 atoms, 24 bands): from 4 s (30 irreducible k-points) to 7 s (364 irreducible k-points) on 4 vCPUs (Intel Xeon), summing to 22 s.", "Together these used 7.1 vCPU-hours."]}}